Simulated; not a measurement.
{"formula": "Ba2CuN2", "space_group": "I4/mmm", "property": "optical response and colour of a metal", "method": {"name": "r²SCAN", "program": "dft", "known_error": "In our tests on 21 metals, its reflectance near 633 nm missed the measured one by 4 percentage points in the median, but by 19 to 28 in copper, TiN and AuAl₂, and in an earlier test by 38 in VN."}, "notes": ["The spectrum is that of independent particles, without local fields or spin–orbit coupling. The free electrons' damping isn't calculated, but taken as 0.1 eV. The transitions between bands are smeared by 0.1 eV, and their lifetimes, which would smooth peaks and dips, are left out.", "A reflectance is a flat surface's at normal incidence, and the colour is that of its mirror reflection in daylight. They and ε are means over polarisations. The film is free-standing and has that mean ε, and the sunlight is AM1.5G. The sphere is far smaller than the wavelength, and a value for a range is a mean over photon energy. The dip is the lowest clear local minimum from 390 to 750 nm, and its place is only rough.", "r²SCAN puts the filled d bands of Cu too high, so any transitions from them begin too low, in a true metal by some tenths of an eV. These are the figures of the magnetic order that is given, and can change much with that order. The plasma energy and colour can be far off if the moments are false.", "The lowest plasmon is taken as the first energy at which ε₁ rises through zero with an ε₂ under 2, or under 5 if that zero is sharp. The strongest peak of energy loss can lie far higher.", "The remaining notes are on the crystal's structure and ground state.", "r²SCAN can give a metal moments that are too large, or that the real one lacks, and can choose the wrong order."], "caution": "The crystal's structure or ground state is in some doubt; see the notes after the results.", "structure": {"cell": {"a": 4.075, "c": 12.948}, "sites": [["Ba", "4e", 0, 0, 0.3501], ["Cu", "2a", 0, 0, 0], ["N", "4e", 0, 0, 0.1381]], "relaxed_in": "r²SCAN", "starting_structure": "a calculated one from the Alexandria database"}, "values": {"unscreened_plasma_energy_of_free_electrons_eV": 2.04, "least_unscreened_plasma_energy_over_polarisations_eV": 0.19, "polarisation_of_plasmon_and_onset": "across c", "lowest_plasmon_eV": 1.18, "interband_onset_eV": null, "width_of_clear_window_above_plasmon_eV": 0.66, "reflectance_percent": {"450 nm": 18, "550 nm": 16, "633 nm": 15, "650 nm": 15}, "permittivity_at_633_nm": {"ε1": 3.5, "ε2": 1.9}, "dip_in_reflectance": {"wavelength_nm": 630, "reflectance_percent": 15}, "interband_ε2": {"0.5 eV": 7.2, "0.75 eV": 1.2, "1 eV": 1.0, "1.25 eV": 10, "1.5 eV": 6.6, "2 eV": 1.9, "3 eV": 2.4, "5 eV": 3.6}, "colour_CIELAB": {"L*": 47, "a*": -1, "b*": -4, "C*": 4}, "sunlight_absorbed_by_an_opaque_piece_percent": 70, "daylight_through_a_10_nm_film_percent": 77, "width_of_hyperbolic_range_eV": 0.84, "absorption_of_a_small_sphere_in_water_um2_per_um3": {"400 to 700 nm": 9.6, "700 to 1350 nm": 14}, "mean_interband_ε2_from_800_to_2500_nm": 5.1}, "ground_state": {"method": "r²SCAN", "program": "dft", "energy_above_hull_meV_per_atom": 80, "magnetic_order": "ferromagnetic", "kind_of_order_is_decided_in_this_method": false}, "notes_on_the_results": {"notes": ["The free electrons' plasma energy is 2.04 eV (2.5 across c and 0.2 along c). The plasmon is given for light polarised across c, where the crystal conducts best. With the transitions between bands, the lowest plasmon lies at 1.18 eV, where that polarisation's ε₁ rises through zero and ε₂, with the free electrons' part, is 0.46. By axis, the lowest plasmons are: 1.18 eV across c and 1.84 eV along c.", "Up to 8 eV, the mean ε₂ of the transitions between bands has local peaks of 13 at 1.3 eV, 8.4 at 3.9 eV and 5.2 at 6.6 eV. For light polarised across c, the ε₂ of the transitions between bands is already over 1 at 0.3 eV, the lowest energy that is looked at, so no onset is given. But it falls under 1 higher up. Counting only energies below 5 eV, it stays there longest from 0.79 eV, and that stretch ends at 1.84 eV. It stays under 1 from the plasmon up to 1.84 eV, which is a clear window of 0.66 eV.", "At 633 nm, depending on the polarisation, it reflects 14% across c and 16% along c, a contrast of 2 points.", "Between 0.5 and 5 eV, a small sphere of it in water absorbs with its most prominent peak at 0.97 eV, where its cross-section for each volume is 97 μm² per μm³ and ε is −3.5 + 0.71i for the polarisation that absorbs most. The sphere's plasmon needs ε₁ near −3.5 and a small ε₂.", "From 0.3 eV, the lowest energy that is looked at, to 1.14 eV the crystal is hyperbolic: ε₁ is negative for one polarisation and positive for another, and in both larger in size than ε₂. The loss matters least at 0.89 eV, where ε is −5.6 + 1.0i across c and 20 + 1.6i along c. Its upper end is set by the negative ε₁, and just beyond it ε is −0.37 + 0.47i across c.", "The remaining notes are on the crystal's structure and ground state.", "The magnetic order is undecided, since the lowest states are too close to rank with confidence."]}, "run_times": {"this_property": ["r²SCAN single point with independent-particle optics (5 atoms, 1,152 k-points, 67 bands, k·p interpolation between the k-points, spin-polarised): 72 s on 4 vCPUs (AMD EPYC)."]}}